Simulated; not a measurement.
{"formula": "Mg2Ir5InSi2", "space_group": "P4/mbm", "property": "Bader charges", "method": {"name": "r²SCAN, with Bader's analysis of the density", "program": "our DFT code", "known_error": "In our tests on over 100 crystals, our DFT code's and VASP's mean charges of an element differed by 0.01 e in the median, and by about 0.3 e at most, in perchlorates, where our DFT code's match a calculation with all the electrons."}, "notes": ["Sites are numbered by element in the order of the structure's list, and are given only where an element's atoms differ by 0.05 e or more.", "A Bader charge is not an oxidation state: in a salt it's usually smaller, and in an alloy it also counts how the atoms share the space.", "Our own script averages the atoms' charges, and gives any maximum of the density on a bond between two like atoms of a non-metal or metalloid to those atoms.", "Electrons between the atoms, as in an electride, count as an atom's unless the density has a maximum there.", "The values leave out spin–orbit coupling."], "structure": {"cell": {"a": 9.516, "c": 3.415}, "sites": [["Mg", "4g", 0.1722, 0.6722, 0], ["Ir", "2c", 0, 0.5, 0.5], ["Ir", "8j", 0.0726, 0.2122, 0.5], ["In", "2a", 0, 0, 0], ["Si", "4g", 0.3724, 0.8724, 0]], "relaxed_in": "r²SCAN", "starting_structure": "a calculated one from the Alexandria database"}, "values": {"mean_charges_e": {"Mg": 1.68, "Ir": -1.42, "In": 0.75, "Si": 1.5}, "charges_of_unlike_sites_e": {"Ir1": -1.51, "Ir2": -1.4}, "mean_basin_volumes_Å3": {"Mg": 5.6, "Ir": 22.6, "In": 14.5, "Si": 8.1}}, "ground_state": {"method": "r²SCAN", "program": "our DFT code", "energy_above_hull_meV_per_atom": 46, "magnetic_order": "none"}, "run_times": {"this_property": ["Our DFT code, r²SCAN single point with Bader charges (20 atoms, 288 k-points): 51 s on 16 vCPUs (Intel Xeon)."]}}